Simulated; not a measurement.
{"formula": "MoAs2", "space_group": "C2/m", "property": "Bader charges", "method": {"name": "r²SCAN, with Bader's analysis of the density", "program": "our DFT code", "known_error": "In our tests on over 100 crystals, our DFT code's and VASP's mean charges of an element differed by 0.01 e in the median, and by about 0.3 e at most, in perchlorates, where our DFT code's match a calculation with all the electrons."}, "notes": ["Sites are numbered by element in the order of the structure's list, and are given only where an element's atoms differ by 0.05 e or more.", "A Bader charge is not an oxidation state: in a salt it's usually smaller, and in an alloy it also counts how the atoms share the space.", "Our own script averages the atoms' charges, and gives any maximum of the density on a bond between two like atoms of a non-metal or metalloid to those atoms.", "Electrons between the atoms, as in an electride, count as an atom's unless the density has a maximum there."], "caution": "The crystal's structure or ground state is in some doubt; see the notes after the results.", "values": {"mean_charges_e": {"Mo": 0.76, "As": -0.38}, "charges_of_unlike_sites_e": {"As1": -0.28, "As2": -0.47}, "mean_basin_volumes_Å3": {"Mo": 14.2, "As": 18.4}}, "structure": {"cell": {"a": 9.066, "b": 3.328, "c": 7.74, "beta": 119.33}, "sites": [["Mo", "4i", 0.1542, 0, 0.2022], ["As", "4i", 0.1457, 0, 0.5316], ["As", "4i", 0.4031, 0, 0.1049]], "relaxed_in": "r²SCAN", "starting_structure": "a calculated one from the Alexandria database"}, "ground_state": {"method": "r²SCAN", "program": "our DFT code", "energy_above_hull_meV_per_atom": 0, "magnetic_order": "none"}, "notes_on_the_results": {"notes": ["The remaining notes are on the crystal's structure and ground state.", "Learned potentials relaxed some other structures of this formula and put them higher, and DFT didn't calculate them, so one may still be lower."]}, "run_times": {"this_property": ["Our DFT code, r²SCAN single point with Bader charges (6 atoms, 900 k-points): 35 s on 4 vCPUs (AMD EPYC)."]}}